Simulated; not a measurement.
{"material": "amorphous Zn₇₈Ga₁₂Al₁₀ oxide", "nominal_atomic_percent": {"Al": 4.74, "Ga": 5.69, "O": 52.61, "Zn": 36.97}, "how_its_cells_were_made": "The learned potential PET-MAD-S 1.6 cooled 6 melts of about 97 atoms (starting temperature 2300 to 2700 K) at 51 to 59 K/ps, with its pressure corrected to DFT's, to 45% of their starting temperature, and then to 300 K in a few ps. VASP, in r²SCAN+rVV10 without spin, then relaxed each glass's atoms and volume at 0 K. Springs kept the hot anions from pairing. So fast a quench leaves more disorder than a real glass has, and the composition may really crystallise or unmix.", "cell": "Number 2 of 6. One cell's values scatter about the glass's.", "atoms_in_the_cell": {"Al": 4, "Ga": 6, "O": 51, "Zn": 36}, "structure": {"method": "A learned potential's quench, last relaxed in r²SCAN+rVV10 by our DFT code.", "cubic_cell_side_angstrom": 10.663, "positions_angstrom": {"Al": [[1.95, 9.43, 7.13], [6.99, 1.85, 9.35], [8.67, 10.12, 0.0], [8.8, 5.99, 8.41]], "Ga": [[3.57, 3.29, 2.8], [1.36, 1.7, 6.85], [0.85, 1.91, 3.78], [0.63, 4.32, 1.47], [9.21, 0.59, 7.66], [5.2, 5.17, 5.22]], "O": [[3.45, 4.66, 9.5], [4.49, 4.69, 3.6], [7.31, 9.63, 4.04], [2.45, 1.18, 10.64], [4.68, 2.53, 1.6], [9.88, 0.85, 0.55], [7.41, 6.89, 1.98], [0.5, 3.72, 10.38], [1.89, 9.26, 1.41], [1.99, 4.92, 7.11], [7.48, 1.32, 7.72], [9.48, 8.02, 4.29], [9.17, 10.0, 8.98], [7.38, 5.54, 7.5], [2.67, 1.76, 3.38], [1.89, 6.63, 4.3], [5.21, 7.1, 9.31], [1.77, 0.12, 6.01], [9.76, 5.17, 4.83], [2.94, 2.06, 7.63], [9.24, 7.6, 7.88], [5.36, 2.38, 9.31], [2.4, 4.41, 1.93], [6.36, 8.79, 7.06], [8.16, 3.07, 9.85], [9.56, 8.95, 1.01], [1.05, 7.98, 6.74], [0.7, 2.69, 5.45], [7.33, 0.76, 0.09], [10.61, 1.74, 8.12], [4.78, 10.26, 1.89], [1.18, 6.91, 9.82], [9.08, 10.2, 6.17], [3.44, 7.11, 1.48], [4.19, 9.21, 4.26], [0.1, 6.11, 1.83], [7.19, 8.91, 10.32], [5.73, 5.18, 0.66], [1.38, 9.79, 8.75], [6.71, 5.97, 4.48], [7.91, 3.75, 2.02], [10.56, 3.08, 2.64], [4.34, 10.12, 9.7], [10.63, 0.35, 3.45], [8.44, 6.13, 10.13], [5.23, 3.92, 6.56], [5.51, 0.81, 5.36], [10.09, 4.91, 7.93], [3.66, 9.22, 7.0], [4.39, 6.47, 6.27], [7.83, 3.19, 5.16]], "Zn": [[4.87, 8.8, 8.44], [5.81, 10.17, 0.3], [9.87, 8.22, 6.14], [7.72, 8.72, 8.41], [3.8, 1.25, 9.11], [8.64, 2.2, 1.14], [9.78, 3.38, 8.95], [8.97, 3.65, 3.7], [3.47, 0.98, 1.59], [4.64, 3.58, 0.0], [7.55, 4.57, 0.24], [0.22, 10.17, 1.76], [5.65, 10.48, 3.58], [2.47, 9.83, 10.3], [8.03, 5.03, 5.77], [7.58, 7.69, 3.73], [6.6, 7.11, 0.16], [3.52, 8.81, 2.5], [0.34, 4.51, 6.15], [9.18, 7.07, 1.1], [7.02, 10.27, 5.98], [3.69, 0.13, 5.54], [3.59, 3.88, 7.64], [1.46, 7.36, 0.97], [2.33, 6.59, 6.16], [6.42, 2.39, 6.14], [0.19, 8.23, 8.85], [9.23, 10.04, 4.17], [6.46, 5.17, 2.57], [0.69, 1.69, 10.25], [1.46, 5.16, 9.06], [0.04, 6.56, 3.82], [4.0, 6.18, 10.57], [4.9, 8.25, 5.74], [3.02, 5.98, 2.99], [5.57, 5.9, 7.86]]}}, "density": {"method": "The volume that VASP's r²SCAN+rVV10 gave after the learned potential's quench.", "known_error": "It was 4% from the measured density (root mean square) in 45 oxide glasses and dense films.", "g_per_cm3": 5.06}, "thermal_conductivity": {"method": "Calculated by the harmonic theory of Allen and Feldman, in r²SCAN+rVV10 without spin, by our plane-wave PAW DFT code. That relaxed the cell's atoms again at its volume, to 0.003 eV/Å, and found its force constants by perturbation theory, at 500 eV and Γ. They were interpolated to 4×4×4 wavevectors, with the long-ranged forces of the Born charges. A mode's diffusivity sums its couplings to the others by the heat flux, and we gave that sum's delta function a Gaussian's standard deviation of 1 meV, which is four spacings of the lower half of the modes. The modes have Bose–Einstein statistics, and the structure is frozen at every temperature. Anharmonicity, the long free paths of sound waves, any electrons' heat and a film's interfaces are left out.", "known_error": "It usually reads low, and it failed its check on films. For about 55 bulk oxide glasses at room temperature, it gave a median 0.8 of the measured value, and 0.65 to 1.1 for eight in ten. About a quarter of those were measured as diffusivities, which we multiplied by our own heat capacities. For 19 oxide and nitride films the median was 0.8 too, but that range was 0.5 to 1.6, and it predicted the changes between one laboratory's films no better than assuming none. In–Zn and In–Ga–Zn oxides read 0.45 to 0.75, and no oxide of Hf or Zr could be checked. Other temperatures are nearly unchecked, and the cold values can be much lower still, as Si₃N₄'s was at 100 K.", "at_300_k_w_per_m_k": 0.751, "along_x_y_and_z_at_300_k_w_per_m_k": [0.772, 0.736, 0.746], "by_temperature_w_per_m_k": {"100 K": 0.465, "150 K": 0.586, "200 K": 0.664, "250 K": 0.716, "300 K": 0.751, "400 K": 0.794, "500 K": 0.817, "600 K": 0.831}}, "dielectric_response": {"method": "Perturbation theory in r²SCAN+rVV10 by our DFT code, on a shifted 2×2×2 mesh, with the ions' part from the harmonic modes at Γ. One soft mode can dominate that part in a cell.", "known_error": "These weren't themselves checked against measurements. In 356 oxide cells both constants were a median 2% above those of a method in VASP, whose static constant erred by about 25% against measured oxides. That one was 1.6 to 1.8 times too high for five of nine films with much La or Zr, and only 0.4 to 0.6 of the four highest measured constants, those of Nb₂O₅, SrTa₂O₆, LaLuO₃ and a bismuth borate.", "electronic_dielectric_constant": 3.81, "static_dielectric_constant": 11.6, "mean_born_charges_e": {"Al": 2.62, "Ga": 2.76, "O": -1.98, "Zn": 2.06}}, "run_times": ["r²SCAN+rVV10 relaxation, perturbation theory with a field and Allen–Feldman sums in our DFT code (97 atoms): 607 s on 16 vCPUs (AMD EPYC)."]}